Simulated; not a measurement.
{"formula": "EuPtAs", "space_group": "I4_1md", "property": "magnetic ground state among collinear orders", "method": {"name": "r²SCAN", "program": "dft", "known_error": "On compounds whose moments are Eu's in our tests, it told rightly whether a magnet has a net moment or is an antiferromagnet in 40 of 65, gave a net moment to 25 of the 51 antiferromagnets, and gave moments to all 6 that have no magnetic order. Its competing phases and elements may have used one too. Put on one zero, their energies agreed within 0.13 meV per atom in nine of ten, but about one magnetic run in fifty ended in another state."}, "notes": ["The moments are spins alone, and a site's is that within a sphere whose radius is about 0.4 of its atom's shortest bond.", "The values with spin–orbit coupling rest on a further run, with no atom moved and the spins started along c. All the others leave it out.", "r²SCAN can make the volume of a compound of divalent Eu 5% too small. It also binds trivalent Eu too weakly, by about 0.6 eV for each Eu atom beyond its usual error, in our test against measurement.", "r²SCAN puts europium's filled 4f states too high, which often closes a gap.", "r²SCAN can choose the wrong magnetic order in a metal."], "caution": "Some of these results are doubtful; see the notes after them.", "structure": {"cell": {"a": 4.215, "c": 14.988}, "sites": [["Eu", "4a", 0, 0, 0], ["Pt", "4a", 0, 0, 0.4166], ["As", "4a", 0, 0, 0.5817]], "relaxed_in": "r²SCAN", "starting_structure": "a calculated one from the Materials Project"}, "values": {"magnetic_order": "antiferromagnetic", "kind_of_order_is_decided_in_this_method": false, "net_moment_μB_per_formula_unit": 0.0, "site_moments_μB": {"Eu": [6.74, -6.74]}, "with_spin_orbit": {"sizes_of_spin_moments_μB": {"Eu": 6.69}}, "without_it_on_the_same_k_points": {"sizes_of_spin_moments_μB": {"Eu": 6.74}}, "list_of_orders": [{"order": "the ground state's order (spins opposed in half of the Eu–Eu pairs at 4.21 Å and half at 4.30 Å)", "energy_meV_per_magnetic_atom": -2.5}, {"order": "spins opposed in all of the Eu–Eu pairs at 4.21 Å and half at 4.30 Å", "energy_meV_per_magnetic_atom": -0.3}, {"order": "parallel spins", "energy_meV_per_magnetic_atom": 0}, {"order": "spins opposed in half of the Eu–Eu pairs at 4.21 Å and 3/4 at 4.30 Å", "energy_meV_per_magnetic_atom": 0.1}]}, "measured": ["The measured magnetic order is antiferromagnetic, down to 2 K, by magnetic susceptibility and magnetisation, on a single crystal (Xie et al., arXiv:2111.03879, 2021).", "A real order can be non-collinear, or repeat over a longer distance than any of the few arrangements that are calculated.", "Measured: saturation moment per atom 2.333 μB (tetragonal LaPtSi-type, single crystal, in a saturating field, 2 K, isothermal magnetisation)."], "ground_state": {"method": "r²SCAN", "program": "dft", "energy_above_hull_meV_per_atom": 0}, "notes_on_the_results": {"notes": ["By their coarse meshes of k-points, the list's energies can be several meV off.", "The magnetic order is undecided, since the lowest states are too close to rank with confidence. One of them has a net moment of 6.8 μB per formula unit, and the values are for another. Spins are opposed in half of the Eu–Eu pairs at 4.21 Å and in half at 4.30 Å.", "This is the lowest state found from eight collinear starts. The list's distances and energies, per Eu, are from rougher runs with fewer k-points, on the structure relaxed from parallel spins. With the full k-points, and relaxed only where that promised a gain, this state lies 1.0 meV per Eu below parallel spins. Relaxing this order promised next to no gain, so its structure is the one to which the parallel start relaxed. The list leaves out further states, from +0.6 up.", "Spin–orbit coupling takes the ground state's density of states at the Fermi level from 0.73 to 1.20 per eV per atom. So large a change may come from a sharp peak, and is then unreliable."]}}